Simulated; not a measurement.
{"formula": "AgZn2InTe4", "space_group": "I-42m", "property": "Pockels effect", "method": {"name": "r²SCAN perturbation theory for χ⁽²⁾, the Raman tensors and the Born charges, and r²SCAN+rVV10 finite displacements for the vibrations at Γ, in a clamped cell at 0 K and at low optical frequency", "program": "The DFT code, with our own scripts for combining those by Veithen, Gonze and Ghosez's formula", "known_error": "In our tests on three crystals whose gaps in r²SCAN are under 1.5 eV, CdSe's r was 0.9 times the measured one, GaAs's 1.4 times, and CuCl's had the wrong sign."}, "notes": ["r is in Voigt's notation, with x, y and z along a, b and c. Symmetry gives the entries that aren't listed, and all change sign in the inverted crystal.", "Each largest value is over all polarisations of the light and directions of the field. The field's sense, which isn't given, is the one that makes r positive, and its parts' signs follow that.", "A field E changes the refractive index n by −n³rE/2.", "The values leave out spin–orbit coupling.", "The remaining notes are on the crystal's structure and ground state.", "r²SCAN+rVV10 puts Cu's and Ag's filled d levels too high, so such a compound's gap is typically 0.6 to 1.1 eV too narrow, and can close.", "With spin–orbit coupling a gap in r²SCAN+rVV10 is usually too narrow, so it needn't be nearer the real one than the gap without."], "values": {"largest_r_pm_per_V": 6.13, "largest_n3r_pm_per_V": 157, "largest_n3r_over_the_permittivity_along_the_field_pm_per_V": 14.0, "of_the_largest_r": {"light_polarised": "at θ = 55° from z and φ = 45° from x", "field": "at θ = 55° from z and φ = 45° from x", "electrons_part_pm_per_V": 5.69, "ions_part_pm_per_V": 0.44, "clamped_permittivity_along_the_field": 11.2, "vibrations_that_give_most": [{"frequency_cm-1": 135, "part_pm_per_V": 0.23, "kinetic_energy": "45% on Ag, 33% on Te and 17% on In"}, {"frequency_cm-1": 166, "part_pm_per_V": 0.2, "kinetic_energy": "50% on Zn, 26% on Te and 21% on In"}, {"frequency_cm-1": 171, "part_pm_per_V": -0.15, "kinetic_energy": "52% on Te, 30% on In and 18% on Zn"}]}, "r_pm_per_V": {"r63": -5.33, "r41": -5.3}, "electrons_parts_pm_per_V": {"r63": -4.96, "r41": -4.91}, "ions_parts_pm_per_V": {"r63": -0.36, "r41": -0.39}, "refractive_indices_for_light_polarised": {"across c": 2.944, "along c": 2.958}}, "structure": {"cell": {"a": 6.259, "c": 12.526}, "sites": [["Ag", "2a", 0, 0, 0], ["Zn", "4d", 0, 0.5, 0.25], ["In", "2b", 0, 0, 0.5], ["Te", "8i", 0.2472, 0.2472, 0.1335]], "relaxed_in": "r²SCAN+rVV10", "starting_structure": "a calculated one from the Materials Project"}, "ground_state": {"method": "r²SCAN+rVV10", "program": "dft", "energy_above_hull_meV_per_atom": 10, "magnetic_order": "none"}, "notes_on_the_results": {"notes": ["The electrons' response keeps r²SCAN's own gap, which is about 1.1 eV on its k-mesh, though a mesh can miss the band edges. The cell is clamped, as above its acoustic resonances, so the part that a piezoelectric strain adds is left out.", "The product n³r is largest for about the same light and field as r.", "The ratio of n³r to the clamped permittivity along the field is largest for about the same light and field as r."]}, "run_times": {"this_property": ["r²SCAN DFPT Raman tensors and χ⁽²⁾ with their ground state (8 atoms, 4×4×4 k-mesh, 9×9×9 k-mesh for the density and further k-points of its own for the field's response): 10 min on 16 vCPUs (AMD EPYC).", "r²SCAN+rVV10 finite-difference Γ-point phonons with their ground state (8 atoms, 5×5×5 k-mesh): 39 s on 16 vCPUs (AMD EPYC).", "r²SCAN DFPT permittivity and Born charges with their ground state (8 atoms, 5×5×5 k-mesh, 7×7×7 k-mesh for the density and further k-points of its own for the field's response): 4.7 min on 4 vCPUs (Intel Xeon 6975P-C).", "Together these used 3.2 vCPU-hours."]}}